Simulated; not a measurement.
{"formula": "NaLuS2", "space_group": "R-3m", "property": "point defect", "of": {"defect": "interstitial H"}, "method": {"name": "DD-RSH-CAM supercell at one k-point, with the atoms held where r²SCAN left them after a search in PBEsol, and corrected for its size", "program": "VASP 6.6.1, with our DFT code for the band gap and the permittivities, and pydefect 0.10.1 for the correction", "known_error": "Hydrogen's levels were 0.13 eV from measured ones on average in eight semiconductors, though in wide gaps it came out deep where a shallow state is also seen."}, "notes": ["Charges from +1 to −1 were calculated, in a supercell of 48 atoms whose images lie 10.4 Å apart. There, at one mean-value k-point, away from Γ, VASP relaxed ten defect structures with PBEsol, and then, with r²SCAN, the best at each charge that the defect held. A relaxation stops, often at its first step in the second functional, once it is predicted to gain under 4 meV more in the first or 8 meV in the second, and that gain is counted. One that runs out of steps may have up to 50 meV left. The size correction (after Kumagai and Oba) uses a static permittivity of 8.2 to 14.1 by axis.", "VASP then ran DD-RSH-CAM on four of the defect's structures and on the perfect cell, with the atoms held. Those are the states that were stable in r²SCAN or might become so, and the hybrid hasn't tested any other charge. The valence-band top is the perfect cell's highest level, moved by r²SCAN's step from its k-point to the true top, and the gap of 4.0 eV is DD-RSH-CAM's by our DFT code. DD-RSH-CAM's share of exact exchange falls from 100% at short range to 21% at long range, which is the inverse of the crystal's electronic permittivity, and is half way between at 0.4 Å.", "Only its likeliest places were calculated, so a lower one may have been missed. Only the nearest neighbours are listed, so longer bonds may be left out.", "The remaining notes are on the crystal's structure and ground state.", "The gap in r²SCAN is typically 20 to 30% too narrow, by our tests."], "values": {"host_band_gap_eV": 4.01, "stable_charges": [1, -1], "transition_levels": [{"charges": "+1/-1", "above_valence_band_eV": 2.59, "below_conduction_band_eV": 1.42}]}, "structure": {"cell": {"a": 3.886, "c": 19.825}, "sites": [["Na", "3a", 0, 0, 0], ["Lu", "3b", 0, 0, 0.5], ["S", "6c", 0, 0, 0.2414]], "relaxed_in": "r²SCAN", "starting_structure": "a measured one from the Crystallography Open Database"}, "ground_state": {"method": "r²SCAN", "program": "our DFT code", "energy_above_hull_meV_per_atom": 0, "magnetic_order": "none"}, "notes_on_the_results": {"notes": ["As the Fermi level rises through the gap, the defect's charge goes from +1 to −1. (+1/−1) lies 2.59 eV above the valence-band top and 1.42 eV below the conduction-band bottom. It takes more than one electron at once (negative U), and there the charge 0 lies 0.79 eV higher.", "Counting from the valence-band top, the study from r²SCAN's energies, in HSE06's gap of 3.3 eV, has (+1/−1) at 2.07 eV. That puts (+1/−1) 1.21 eV below HSE06's conduction-band bottom.", "At a charge of +1, it has 1 S at 1.35 Å. At a charge of −1, it has 3 Lu at 2.14 Å, 4 S at 2.48 to 2.56 Å and 1 Na at 2.55 Å."]}, "run_times": {"this_property": ["Our DFT code, r²SCAN DFPT permittivity and Born charges with their ground state (4 atoms, 108 k-points, further k-points of its own for the field's response): 9 s on 4 vCPUs (AMD EPYC).", "Our DFT code, RPA@r²SCAN dielectric matrix at one q-point with its ground state (4 atoms, 4 k-points, 776 empty bands, 150 eV screening cutoff): 4 s on 4 vCPUs (AMD EPYC).", "Our DFT code, DD-RSH-CAM single point (4 atoms, 108 k-points): 27 s on 16 vCPUs (AMD EPYC).", "Our DFT code, r²SCAN single point (4 atoms, 108 k-points): 4 s on 4 vCPUs (Intel Xeon).", "Our DFT code, HSE06 single point (4 atoms, 108 k-points): 8 s on 16 vCPUs (AMD EPYC).", "Our DFT code, r²SCAN single point with band energies (4 atoms, 256 k-points, bands at 4 k-points): 8 s on 4 vCPUs (Intel Xeon).", "Our DFT code, r²SCAN DFPT Γ-point phonons, permittivity and Born charges with their ground state (4 atoms, 108 k-points, further k-points of its own for the field's response): 42 s on 4 vCPUs (Intel Xeon).", "pydefect, finite-size charge corrections, 16 runs: 2 to 5 s each on 4 vCPUs, summing to 40 s.", "Its runs, timed or not, include those on the perfect crystal, and the semilocal search for the defect's structures."]}}